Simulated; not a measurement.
{"formula": "NbMn4Pt", "space_group": "F-43m", "property": "Bader charges", "method": {"name": "r²SCAN, with Bader's analysis of the density", "program": "our DFT code", "known_error": "In our tests on over 100 crystals, our DFT code's and VASP's mean charges of an element differed by 0.01 e in the median, and by about 0.3 e at most, in perchlorates, where our DFT code's match a calculation with all the electrons."}, "notes": ["A Bader charge is not an oxidation state: in a salt it's usually smaller, and in an alloy it also counts how the atoms share the space.", "Our own script averages the atoms' charges, and gives any maximum of the density on a bond between two like atoms of a non-metal or metalloid to those atoms.", "Electrons between the atoms, as in an electride, count as an atom's unless the density has a maximum there.", "The values leave out spin–orbit coupling.", "The remaining notes are on the crystal's structure and ground state.", "r²SCAN can give a metal moments that are too large, or that the real one lacks, and can choose the wrong order."], "caution": "The crystal's structure or ground state is in some doubt; see the notes after the results.", "structure": {"cell": {"a": 6.938}, "sites": [["Nb", "4a", 0, 0, 0], ["Mn", "16e", 0.6236, 0.6236, 0.6236], ["Pt", "4c", 0.25, 0.25, 0.25]], "relaxed_in": "r²SCAN", "starting_structure": "a calculated one from the Alexandria database"}, "values": {"mean_charges_e": {"Nb": 1.07, "Mn": 0.07, "Pt": -1.35}, "mean_basin_volumes_Å3": {"Nb": 14.6, "Mn": 11.9, "Pt": 21.1}}, "ground_state": {"method": "r²SCAN", "program": "our DFT code", "energy_above_hull_meV_per_atom": 201, "magnetic_order": "antiferromagnetic"}, "notes_on_the_results": {"notes": ["The remaining notes are on the crystal's structure and ground state.", "In its magnetic order, a distortion strains the crystal by up to 0.9% and shifts atoms by up to 0.04 Å, which is averaged out in the structure that is given."]}, "run_times": {"this_property": ["Our DFT code, r²SCAN single point with Bader charges (12 atoms, 490 k-points, spin-polarised): 34 s on 16 vCPUs (AMD EPYC)."]}}